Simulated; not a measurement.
{"formula": "Na2PbUF8", "space_group": "Pmmm", "property": "refractive index and optical absorption", "method": {"name": "r²SCAN+U by independent particles, moved to HSE06's gap, without excitons, local fields, phonons or spin–orbit coupling", "program": "dft", "known_error": "We have no test on magnets, and in our tests on 54 other crystals with direct gaps over 1.2 eV, it missed the refractive index measured below the gap by 3% on average."}, "notes": ["In a magnet one shift for all transitions is crude, and those within an ion's own shell, which colour many such crystals, are missing. With Pb and uranium, spin–orbit coupling could lower the edge by anything from almost nothing to about 1.2 eV, and no value from this spectrum is corrected for that. If p, d or f levels of Pb and uranium form a band edge, spin–orbit coupling mixes them, which can brighten a weak or forbidden transition, though not one that parity forbids, and can shrink the spread between polarisations. r²SCAN+U misplaces the f levels of uranium, so the transitions from or to them are unreliable.", "Spin–orbit coupling, which is left out, splits a partly filled f shell, and may change the gap and this spectrum markedly.", "The onsets share the error of HSE06's gap. We have no test on such magnets, and in our tests on four magnetic dioxides of actinides HSE06 missed the measured gap by 0.3 eV on average.", "The remaining notes are on the crystal's structure and ground state.", "The ground state's moments on uranium are the spins alone, without the orbital moments that spin–orbit coupling brings. The real moments on uranium, and their order, may be quite different, or they may vanish.", "In our tests on UO₂, CeO₂ and CeF₃, the gap in r²SCAN+U was about 1 to 3 eV too narrow (against the measured gaps in Chen and Kaltsoyannis, J. Phys. Chem. C 126, 11426, 2022; Lukens et al., Chemical Science, 2023; and Itoh et al., Journal of Luminescence, 2009).", "With spin–orbit coupling a gap in r²SCAN+U is usually too narrow, so it needn't be nearer the real one than the gap without.", "r²SCAN+U can choose the wrong magnetic order, or give one to a crystal that really has none."], "structure": {"cell": {"a": 4.012, "b": 5.616, "c": 7.987}, "sites": [["Na", "2q", 0, 0, 0.232], ["Pb", "1f", 0.5, 0.5, 0], ["U", "1h", 0.5, 0.5, 0.5], ["F", "2m", 0, 0.2448, 0], ["F", "2n", 0, 0.2764, 0.5], ["F", "4v", 0.5, 0.2555, 0.2811]], "relaxed_in": "r²SCAN+U (U = 1 eV on uranium)", "starting_structure": "a calculated one from the Alexandria database"}, "values": {"refractive_index_at_long_wavelengths": 1.57, "electronic_permittivity": 2.47, "refractive_index_at_589_nm": 1.59, "refractive_index_at_589_nm_by_polarisation": {"along a": 1.6, "along b": 1.57, "along c": 1.6}, "birefringence_at_long_wavelengths": 0.025, "birefringence_at_589_nm": 0.028, "abbe_number": 53, "onset_of_direct_absorption_at_1_per_μm_eV": 4.81, "onset_above_band_gap_eV": 1.21, "onset_of_direct_absorption_at_10_per_μm_eV": 7.22, "direct_absorption_at_589_nm_per_μm": 0, "efficiency_of_an_ideal_solar_cell_0.5_μm_thick_by_direct_absorption_percent": 0.0}, "ground_state": {"method": "r²SCAN+U", "program": "dft", "energy_above_hull_meV_per_atom": 35, "magnetic_order": "antiferromagnetic"}, "notes_on_the_results": {"notes": ["Every transition is moved up by 1.55 eV, which makes the least direct gap 3.60 eV, as in HSE06. That is also its band gap.", "The transition across r²SCAN+U's least direct gap is forbidden or nearly so: its Kane energy 2|p|²/m is under 0.01 eV. No transition at that point up to 3.0 eV higher has a mean Kane energy of 1 eV.", "Direct absorption that is under 1 per μm, but can still matter in a thick piece, begins at the least direct gap of 3.60 eV.", "Some polarisation reaches 1 per μm at 4.52 eV, and at 6.47 eV all of them do, a spread of 1.95 eV. By axis, it is first reached at 4.81 eV along a, 6.45 eV along b and 4.52 eV along c. In between, the strongest absorption falls back to 1.3 per μm, at 5.56 eV.", "Up to 11 eV, the mean ε₂, smoothed by 0.1 eV, has peaks of 0.14 at 4.9 eV, 2.2 at 7.8 eV, 2.1 at 9.0 eV and 2.5 at 10.3 eV."]}, "run_times": {"this_property": ["HSE06 single point with band energies, 2 runs (24 atoms, 32 k-points, bands at 2 k-points, spin-polarised): 5.2 to 8.4 min each on 16 vCPUs (Intel Xeon).", "PBEsol+U single point, 3 runs (24 atoms, 9 k-points, spin-polarised): 19 to 84 s each on 4 vCPUs (Intel Xeon), summing to 2.1 min.", "PBEsol+U search for the lowest filling of the orbitals (24 atoms, 9 k-points, spin-polarised, light settings): 6.4 min on 4 vCPUs (Intel Xeon).", "r²SCAN+U single point with independent-particle optics, 2 runs (24 atoms, 120 k-points, spin-polarised): 47 s (1 k-point for the optics, 59 empty bands) and 14 min (100 empty bands, k·p interpolation between the k-points) on 16 vCPUs (Intel Xeon).", "Together these used 8.1 vCPU-hours."]}}